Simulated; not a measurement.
{"formula": "Ca2GeO4", "space_group": "I4/mmm", "property": "relaxed structure and formation energy", "method": {"name": "r²SCAN", "program": "dft", "known_error": "On oxides and halides in our tests, it missed measured formation enthalpies by 0.07 eV per atom and volumes by 1% on average. Its competing phases and elements may have used one too. Put on one zero, their energies agreed within 0.13 meV per atom in nine of ten, but about one magnetic run in fifty ended in another state."}, "notes": ["A learned potential took the relaxation's first steps, and DFT finished it. No distortion of lower symmetry was looked for, except any that an order of spins or orbitals brings, so the crystal may be unstable against one.", "The hull is built from a list of measured and predicted phases of these elements, in the same method. Most of those were relaxed by a learned potential and then loosely by DFT, which in a few left the potential's cell as it was.", "A label such as O1 counts that element's sites, in the structure's order.", "The formation energy is relative to fcc Ca, diamond Ge and O₂ molecules.", "A real form can lie above another if it is made at high pressure or temperature. DFT can also misrank two forms, as r²SCAN puts rutile above anatase, and hcp Co above bcc.", "The gap in r²SCAN is typically 20 to 30% too narrow, by our tests."], "values": {"formation_energy_eV_per_atom": -2.704, "energy_above_hull_meV_per_atom": 99, "cohesive_energy_eV_per_atom": 5.48, "band_gap_eV": 4.03, "gap_is_direct": false, "least_direct_gap_eV": 4.54, "density_g_per_cm3": 4.42, "volume_Å3_per_atom": 11.64, "magnetic_order": "none", "dimensions_of_bonding": 3, "is_polar": false, "nearest_neighbours_Å": {"Ge–O": 1.87, "Ca–O": 2.26}, "neighbours": {"Ca": "9 O (1 at 2.26, 4 at 2.53 and 4 at 2.64 Å)", "Ge": "6 O (4 at 1.87 and 2 at 1.89 Å) [GeO₆ octahedron]", "O1": "2 Ge at 1.87 Å (180° apart) and 4 Ca at 2.53 Å", "O2": "1 Ge at 1.89 Å and 5 Ca (1 at 2.26 and 4 at 2.64 Å)"}, "shortest_distances_of_other_pairs_Å": {"Ca–Ge": 3.14, "Ca–Ca": 3.41, "Ge–Ge": 3.73}, "lowest_mixture_of_other_formulas": [{"formula": "Ca5Ge3O11", "space_group": "P-1", "share_of_atoms": 0.905, "formation_energy_eV_per_atom": -2.723, "structure_is_from": "the Materials Project"}, {"formula": "CaO", "space_group": "Fm-3m", "share_of_atoms": 0.095, "formation_energy_eV_per_atom": -3.219, "structure_is_from": "the Materials Project"}], "energy_above_that_mixture_meV_per_atom": 66}, "measured": ["Measured: density 4.42 g/cm³ (K2NiF4 type, 298 K, X-ray density, X-ray powder diffraction).", "Measured on Ca2GeO4 (Pnma): volume 14.46 Å³/atom (295 K, diffraction)."], "structure": {"cell": {"a": 3.73, "c": 11.706}, "sites": [["Ca", "4e", 0, 0, 0.3543], ["Ge", "2a", 0, 0, 0], ["O", "4c", 0, 0.5, 0], ["O", "4e", 0, 0, 0.1614]], "relaxed_in": "r²SCAN", "before_relaxation": {"source": "a calculated one from the Materials Project", "space_group": "I4/mmm", "cell": {"a": 3.791, "c": 11.785}, "sites": [["Ca", "4e", 0, 0, 0.3544], ["Ge", "2a", 0, 0, 0], ["O", "4c", 0, 0.5, 0], ["O", "4e", 0, 0, 0.162]]}}, "notes_on_the_results": {"notes": ["Through its 9 O, Ca shares faces with 5 Ca and 4 Ge, edges with 4 Ca, and corners with 8 Ca and 1 Ge. Through its 6 O, Ge shares faces with 8 Ca, and corners with 2 Ca and 4 Ge (Ge–O–Ge 180°).", "The crystal lies 99 meV per atom above another structure of this formula, a measured one (COD 2104154) in space group Pnma. That structure has a formation energy of −2.803 eV per atom and 14.4 Å³ per atom, and is listed with 28 atoms in its primitive cell. On its own mesh of k-points, that structure's gap is 4.3 eV in r²SCAN.", "The relaxed crystal is itself among the listed phases, one from the Materials Project, and the Materials Project or the COD lists a sample in its space group.", "No moments survive from a start with parallel spins.", "The band gap is indirect, from the zone-boundary point k = (0.5, 0.5, 0) to Γ. The least direct gap lies at Γ. Here k is in the reciprocal axes of the conventional cell."]}, "run_times": {"relaxation_and_ground_state": ["r²SCAN single point, 2 runs (7 atoms): 4 s (100 k-points, spin-polarised) and 9 s (512 k-points) on 4 vCPUs.", "r²SCAN relaxation (7 atoms, 100 k-points, 6 steps): 9 s on 4 vCPUs (Intel Xeon).", "r²SCAN single point with band energies, 2 runs (7 atoms, 100 k-points): 3 s (bands at 8 k-points) and 5 s (bands at 87 k-points) on 4 vCPUs (AMD EPYC).", "Together these used 2.0 vCPU-minutes."]}}